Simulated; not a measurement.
{"formula": "CaEuReH6", "space_group": "F-43m", "property": "relaxed structure and formation energy", "method": {"name": "r²SCAN", "program": "dft", "known_error": "On compounds other than oxides and halides in our tests, it missed measured formation enthalpies by 0.06 eV per atom and volumes by 1.6% on average. Its competing phases and elements may have used any of our builds. Put on one zero, their energies agreed within 0.13 meV per atom in nine of ten, but about one magnetic run in fifty ended in another state."}, "notes": ["A learned potential took the relaxation's first steps, and DFT finished it. No distortion of lower symmetry was looked for, except any that an order of spins or orbitals brings, so the crystal may be unstable against one.", "The values with spin–orbit coupling rest on a further run, with no atom moved and the spins started along c. All the others leave it out.", "The hull is built from a list of measured and predicted phases of these elements, in the same method. Most of those were relaxed by a learned potential and then loosely by DFT, which in a few left the potential's cell as it was.", "In our tests the cohesive energies of 22 transition metals missed by 0.4 eV per atom on average, and a compound carries its elements' errors in proportion.", "The formation energy leaves out zero-point energy, which matters with so much hydrogen.", "Our list of phases has no other structure of this formula, so none was compared.", "r²SCAN can make the volume of a compound of divalent Eu 5% too small.", "r²SCAN can choose the wrong magnetic order, or give one to a crystal that really has none."], "caution": "Some of these results are doubtful; see the notes after them.", "values": {"formation_energy_eV_per_atom": -0.516, "energy_above_hull_meV_per_atom": 2, "cohesive_energy_eV_per_atom": 3.39, "band_gap_eV": 0.07, "gap_is_direct": false, "least_direct_gap_eV": 0.11, "density_g_per_cm3": 6.38, "volume_Å3_per_atom": 11.11, "magnetic_order": "ferromagnetic", "kind_of_order_is_decided_in_this_method": false, "net_moment_μB_per_formula_unit": 6.0, "formation_energy_with_spin_orbit_eV_per_atom": -0.513, "band_gap_with_spin_orbit_eV": 0.0, "dimensions_of_bonding": 3, "is_polar": false, "nearest_neighbours_Å": {"Re–H": 1.77, "Ca–H": 2.61, "Eu–H": 2.61}, "neighbours": {"Ca": "12 H at 2.61 Å [CaH₁₂ cuboctahedron]", "Eu": "12 H at 2.61 Å and 4 Re at 3.19 Å [EuH₁₂ cuboctahedron]", "Re": "6 H at 1.77 Å, 4 Ca at 3.19 Å and 4 Eu at 3.19 Å [ReH₆ octahedron]", "H": "1 Re at 1.77 Å, 2 Ca at 2.61 Å and 2 Eu at 2.61 Å"}, "shortest_distances_of_other_pairs_Å": {"Ca–Eu": 3.68}, "lowest_mixture_of_other_formulas": [{"formula": "Eu2ReH7", "space_group": "Fmm2", "share_of_atoms": 0.505, "formation_energy_eV_per_atom": -0.515, "structure_is_from": "our own calculations"}, {"formula": "CaH2", "space_group": "Pnma", "share_of_atoms": 0.333, "formation_energy_eV_per_atom": -0.673, "structure_is_from": "the Materials Project"}, {"formula": "EuReH9", "space_group": "P6_3/mmc", "share_of_atoms": 0.111, "formation_energy_eV_per_atom": -0.303, "structure_is_by_analogy": true}, {"formula": "Re", "share_of_atoms": 0.051}], "energy_above_that_mixture_meV_per_atom": 2}, "structure": {"cell": {"a": 7.367}, "sites": [["Ca", "4a", 0, 0, 0], ["Eu", "4b", 0.5, 0.5, 0.5], ["Re", "4c", 0.25, 0.25, 0.25], ["H", "24g", 0.0097, 0.25, 0.25]], "relaxed_in": "r²SCAN", "before_relaxation": {"source": "a calculated one, made by putting other elements into a structure from the Materials Project or the Crystallography Open Database and relaxing it with the learned potential PET-OMat", "space_group": "F-43m", "cell": {"a": 7.355}, "sites": [["Ca", "4a", 0, 0, 0], ["Eu", "4b", 0.5, 0.5, 0.5], ["Re", "4c", 0.25, 0.25, 0.25], ["H", "24g", 0.0075, 0.25, 0.25]]}}, "notes_on_the_results": {"notes": ["Opposed spins lay about as low or lower in the rougher runs, and that order may not have been relaxed in the structure by which parallel spins then gained, so the kind of order isn't decided.", "Through its 12 H, Ca shares faces with 6 Eu and 4 Re, and corners with 12 Ca. Through its 12 H, Eu shares faces with 6 Ca and 4 Re, and corners with 12 Eu. Through its 6 H, Re shares faces with 4 Ca and 4 Eu.", "The formation energy is relative to fcc Ca, distorted bcc Eu (antiferromagnetic in r²SCAN), hcp Re and H₂ molecules.", "The relaxed crystal is itself among the listed phases, one built by analogy with a form of CaEuRuH₆.", "A distortion to a lower symmetry strains the crystal by up to 0.6% and shifts atoms by up to 0.03 Å, which is averaged out in the structure that is given. Before that averaging, Eu has 12 H (3 at 2.59 and 9 at 2.61 Å).", "The band gap is indirect, from a point near k = (0.65, 0.65, 0) to L. Both edges of the gap belong to the majority spin. The least direct gap within one spin lies at a point near k = (0.67, 0.56, 0.21). r²SCAN puts europium's filled 4f states too high, so the real gap may be much wider than r²SCAN's. Here k is in the reciprocal axes of the conventional cell.", "With spin–orbit coupling any gap is at most 0.02 eV."]}, "run_times": {"relaxation_and_ground_state": ["r²SCAN single point, 4 runs (9 atoms, spin-polarised): from 12 s (5×5×5 k-mesh) to 27 s (1,024 k-points) on 4 vCPUs (Intel Xeon), summing to 68 s.", "r²SCAN single point, 5 runs (spin-polarised): from 12 s (18 atoms, 500 k-points) to 40 s (18 atoms, 512 k-points) on 16 vCPUs (Intel Xeon), summing to 96 s.", "r²SCAN relaxation (9 atoms, 7×7×7 k-mesh, spin-polarised, 5 steps): 23 s on 4 vCPUs (Intel Xeon).", "r²SCAN relaxation, 2 runs (18 atoms, spin-polarised, 5 steps): 13 s (108 k-points) and 18 s (196 k-points) on 16 vCPUs (Intel Xeon).", "r²SCAN single point (18 atoms, 216 k-points, spin-polarised, light settings): 76 s on 4 vCPUs (Intel Xeon).", "r²SCAN single point, 2 runs (36 atoms, 128 k-points, spin-polarised, light settings): 38 to 40 s each on 16 vCPUs (Intel Xeon).", "r²SCAN single point with band energies, 2 runs (9 atoms, 1,024 k-points, spin-polarised): 14 s (bands at 55 k-points) and 18 s (bands at 248 k-points) on 16 vCPUs (Intel Xeon).", "r²SCAN single point with band energies (9 atoms, 7×7×7 k-mesh, bands at 18 k-points, spin-polarised): 17 s on 4 vCPUs (Intel Xeon).", "r²SCAN+SOC single point with band energies (9 atoms, 7×7×7 k-mesh, bands at 18 k-points): 51 s on 16 vCPUs (Intel Xeon).", "Together these used 89 vCPU-minutes."]}}